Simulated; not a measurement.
{"formula": "Sc2Mg2IrIn6", "space_group": "P4/mmm", "property": "Mössbauer parameters", "of": {"nucleus": "193Ir"}, "method": {"name": "r²SCAN", "program": "dft", "known_error": "These runs use's own PAW data, which differ from the ground state's."}, "notes": ["Spin–orbit coupling is left out, which can move the gradients at and beside Ir and In. In our tests it moved some heavy elements' by next to nothing, and Bi's in Bi₂Se₃ by over half."], "structure": {"cell": {"a": 4.551, "c": 11.537}, "sites": [["Sc", "2g", 0, 0, 0.3088], ["Mg", "2h", 0.5, 0.5, 0.3179], ["Ir", "1a", 0, 0, 0], ["In", "2e", 0, 0.5, 0.5], ["In", "4i", 0, 0.5, 0.1319]], "relaxed_in": "r²SCAN", "starting_structure": "a calculated one, made by putting other elements into a structure from the Materials Project or the Crystallography Open Database and relaxing it with the learned potential PET-OMat"}, "values": {"sites": {"Ir": {"isomer_shift_mm_per_s": -0.76, "quadrupole_splitting_mm_per_s": 0.33, "Vzz_1e21_V_per_m2": 2.12, "asymmetry": 0, "Vzz_axis": "along c"}}}, "ground_state": {"method": "r²SCAN", "program": "dft", "energy_above_hull_meV_per_atom": 18, "magnetic_order": "none"}, "notes_on_the_results": {"notes": ["The parameters are for atoms at rest. Velocities are for the γ ray of 73 keV. The splitting has the sign of eQVzz, for the ground level's tabulated quadrupole moment Q of +751 mb (Stone, IAEA, INDC(NDS)-0833, 2021).", "At Ir, a coarser mesh of k-points changes the quadrupole splitting by 0.06 mm/s.", "By Löwdin's projections in the DFT code, Ir's d orbitals hold 8.26 electrons, and dxy + dx²−y² − (dxz + dyz)/2 − dz² is 0.00, with z along the axis of Vzz. These counts move charge from anions to cations, so they compare only between sites with like neighbours, and to about 0.03 electron. A positive imbalance makes Vzz more positive, but uneven p orbitals, which aren't counted, often outweigh it.", "The isomer shift is against Ir metal, from the density at the nucleus by a straight line that is fitted to the measured shifts of 7 sites. So few sites make the known error itself unsure, and five of them are complex ions, which we calculated in salts of our own choice."]}, "run_times": {"this_property": ["r²SCAN single point with electric field gradients (11 atoms, 768 k-points): 25 s on 4 vCPUs (Intel Xeon).", "r²SCAN single point with electric field gradients on a coarser k-mesh as a check (11 atoms, 384 k-points): 32 s on 4 vCPUs (Intel Xeon).", "r²SCAN single point (11 atoms, 384 k-points): 31 s on 4 vCPUs (AMD EPYC).", "Together these used 5.9 vCPU-minutes."]}}